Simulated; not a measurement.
{"formula": "CoRu", "space_group": "Pmma", "property": "shifts of the vibrations at Γ with pressure", "method": {"name": "harmonic modes at Γ, from force constants by displacements in r²SCAN, in cells with 2% less and more volume, with the shape and atoms relaxed, in the same magnetic order", "program": "The DFT code, with our own scripts for the modes and their slopes", "known_error": "In our only test on a metal, Sb, the slope was nearly twice the measured one, while in 14 insulators without moments, half of 62 measured slopes, all under 10 cm⁻¹ per GPa, were met within 0.4."}, "notes": ["A Grüneisen parameter is −d ln ν/d ln V, and a slope is that times the frequency over the bulk modulus, both at zero pressure and 0 K.", "In our tests, two codes' Grüneisen parameters differed by up to 0.15 for lines above 170 cm⁻¹, and mostly by up to 0.4 for those from 90 to 150, and none under 90 was compared. For a line near 90 cm⁻¹ that pressure softens fast, they were −5.9 and −4.4.", "The k-points can move a metal's low modes far: in our tests a denser mesh raised one by half in one metal, and made a large imaginary one real in another.", "The remaining notes are on the crystal's structure and ground state.", "r²SCAN puts the magnetic metals Cr, Fe and Co too low in energy beside many of their compounds, so one that has been made can seem unstable, most of all where that element is among its competing phases.", "r²SCAN can give a metal moments that are too large, or that the real one lacks, and can choose the wrong order."], "caution": "Some of these results are doubtful; see the notes after them.", "values": {"highest_mode_slope_cm-1_per_GPa": 2.3, "highest_mode_gruneisen_parameter": 2.22, "least_gruneisen_parameter_of_modes_from_50_cm-1": 1.8, "modes": [{"frequency_cm-1": 144, "symmetry": "B3g", "allowed_in": "Raman", "gruneisen_parameter": 1.8, "slope_cm-1_per_GPa": 1.1, "kinetic_energy_and_motion": "Ru 74%, Co 26%"}, {"frequency_cm-1": 155, "symmetry": "Ag", "allowed_in": "Raman", "gruneisen_parameter": 2.3, "slope_cm-1_per_GPa": 1.4, "kinetic_energy_and_motion": "Ru 66%, Co 34%"}, {"frequency_cm-1": 178, "symmetry": "B2g", "allowed_in": "Raman", "gruneisen_parameter": 1.9, "slope_cm-1_per_GPa": 1.4, "kinetic_energy_and_motion": "Ru 53%, Co 47%"}, {"frequency_cm-1": 191, "symmetry": "B3g", "allowed_in": "Raman", "gruneisen_parameter": 1.86, "slope_cm-1_per_GPa": 1.4, "kinetic_energy_and_motion": "Co 74%, Ru 26%"}, {"frequency_cm-1": 210, "symmetry": "B2u", "allowed_in": "infrared", "gruneisen_parameter": 2.5, "slope_cm-1_per_GPa": 2.1, "kinetic_energy_and_motion": "Co 63%, Ru 37%"}, {"frequency_cm-1": 233, "symmetry": "B3u", "allowed_in": "infrared", "gruneisen_parameter": 2.11, "slope_cm-1_per_GPa": 2.0, "kinetic_energy_and_motion": "Co 63%, Ru 37%"}, {"frequency_cm-1": 243, "symmetry": "B1u", "allowed_in": "infrared", "gruneisen_parameter": 2.13, "slope_cm-1_per_GPa": 2.1, "kinetic_energy_and_motion": "Co 63%, Ru 37%"}, {"frequency_cm-1": 260, "symmetry": "B2g", "allowed_in": "Raman", "gruneisen_parameter": 2.9, "slope_cm-1_per_GPa": 3.0, "kinetic_energy_and_motion": "Co 53%, Ru 47%"}, {"frequency_cm-1": 260, "symmetry": "Ag", "allowed_in": "Raman", "gruneisen_parameter": 2.22, "slope_cm-1_per_GPa": 2.3, "kinetic_energy_and_motion": "Co 66%, Ru 34%"}], "bulk_modulus_GPa": 249, "percent_change_of_axes_for_1_percent_of_volume": {"a": 0.3, "b": 0.38, "c": 0.32}}, "structure": {"cell": {"a": 4.134, "b": 2.654, "c": 4.422}, "sites": [["Co", "2e", 0.25, 0, 0.1644], ["Ru", "2f", 0.25, 0.5, 0.6747]], "relaxed_in": "r²SCAN", "starting_structure": "an ordered model of a disordered alloy, made by putting other elements into a structure from the Materials Project or the Crystallography Open Database and relaxing it with the learned potential PET-OMat"}, "ground_state": {"method": "r²SCAN", "program": "dft", "energy_above_hull_meV_per_atom": 183, "magnetic_order": "antiferromagnetic"}, "notes_on_the_results": {"notes": ["If it's really a metal, free electrons largely hide the infrared lines.", "A separate calculation of its harmonic spectrum, by frozen waves, found no imaginary mode at its own wavevectors."]}, "run_times": {"this_property": ["r²SCAN relaxation in a fixed cell, 6 runs (8 atoms, 936 k-points, spin-polarised): from 14 s (2 steps) to 19 s (3 steps) on 16 vCPUs (AMD EPYC), summing to 1.7 min.", "r²SCAN finite-difference Γ-point phonons with their ground state, 3 runs (8 atoms, 936 k-points, spin-polarised): 8.6 to 12 min each on 16 vCPUs (AMD EPYC), summing to 30 min.", "Together these used 8.5 vCPU-hours."]}}